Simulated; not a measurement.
{"formula": "In4Te3", "space_group": "Pnnm", "property": "relaxed structure and ground state", "method": {"name": "PBE", "program": "VASP 6.6.1", "in_general": "The crystal is relaxed with density functional theory in VASP, a plane-wave PAW code, using PBE, a GGA functional, with spin. DFT starts from a learned potential's guess (PET-MAD or PET-OMat) where that lies near the starting structure, and from the starting structure too where the guess goes far. A few collinear magnetic orders are tried wherever a moment survives, and the relaxation keeps the starting symmetry unless such an order lowers it. All this is at 0 K, for perfectly ordered crystals, without zero-point energy, spin–orbit coupling, a Hubbard U or long-range dispersion forces. VASP gives the energies, forces and stresses, and our own optimiser moves the atoms and the cell, with the stress corrected for the finite cutoff.", "caveats": ["Spin–orbit coupling, which is left out, may narrow or close this gap. In our tests on 257 tellurides, pooled over methods from PBE and r²SCAN to hybrids and G₀W₀, it took 0.2 eV off the gap in the median, and up to 0.6."]}, "structure": {"cell": {"a": 13.034, "b": 16.05, "c": 4.519}, "sites": [["In", "4g", 0.0244, 0.1847, 0], ["In", "4g", 0.1078, 0.4288, 0], ["In", "4g", 0.1466, 0.0382, 0], ["In", "4g", 0.158, 0.7153, 0], ["Te", "4g", 0.3536, 0.4257, 0], ["Te", "4g", 0.3598, 0.0977, 0], ["Te", "4g", 0.3655, 0.7759, 0]], "relaxed_in": "PBE", "starting_structure": "a measured one from the Crystallography Open Database", "before_relaxation": {"space_group": "Pnnm", "cell": {"a": 12.756, "b": 15.63, "c": 4.441}, "sites": [["In", "4g", 0.0248, 0.1831, 0], ["In", "4g", 0.1019, 0.4276, 0], ["In", "4g", 0.1459, 0.036, 0], ["In", "4g", 0.1551, 0.7154, 0], ["Te", "4g", 0.3519, 0.4223, 0], ["Te", "4g", 0.3605, 0.0965, 0], ["Te", "4g", 0.3626, 0.7739, 0]]}}, "values": {"volume_Å3_per_atom": 33.76, "density_g_per_cm3": 5.92, "formation_energy_eV_per_atom": -0.284, "band_gap_eV": 0.11, "least_direct_gap_eV": 0.11, "magnetic_order": "none"}, "measured": ["Measured at an unlisted temperature: a = 12.756 Å, b = 15.630 Å and c = 4.441 Å (Hogg and Sutherland, Acta Crystallographica B 29, 2483, 1973; COD 2106339). The relaxed volume is 6.8% larger. In the measured cell, the relaxed fractional coordinates put every atom within 0.08 Å of its measured place."], "notes_on_the_results": {"notes": ["Relaxed In₄Te₃: space group Pnnm, 28 atoms in the primitive cell, 33.76 Å³ per atom, 5.92 g/cm³", "Neighbours: In1 has 2 In at 2.84 and 2.87 Å and 4 Te (2 at 3.05 and 2 at 3.63 Å) [InTe₄, flat, with angles of 77, 94, 96 and 169°]. In2 has 5 Te (1 at 3.20, 2 at 3.35 and 2 at 3.55 Å) and 1 In at 3.62 Å [2 more Te at 3.97 Å]. In3 and In4 have 1 In at 2.84 to 2.87 Å and 3 Te at 2.87 to 2.95 Å [InTe₃, with angles of 100, 102, 103 and 107°]. Te1 has 5 In (2 at 2.89, 1 at 3.20 and 2 at 3.63 Å). Te2 has 5 In (1 at 2.94, 2 at 2.95 and 2 at 3.55 Å). Te3 has 5 In (1 at 2.87, 2 at 3.05 and 2 at 3.35 Å).", "DFT ends in this structure both from the starting structure and from a learned potential's guess.", "Formation energy: −0.284 eV per atom, from tetragonal In (space group I4/mmm) and trigonal Te (space group P3_121).", "Magnetism: no moments survive from a start with parallel spins.", "Band gap (PBE): 0.11 eV, direct, at a point near k = (0, 0.05, 0). Spin–orbit coupling, which is left out, may narrow or close this gap. In our tests on 257 tellurides, pooled over methods from PBE and r²SCAN to hybrids and G₀W₀, it took 0.2 eV off the gap in the median, and up to 0.6. Here k is in the reciprocal axes of the conventional cell."]}, "run_times": {"this_calculation": ["The learned potential PET-MAD, first guess at the structure, which DFT may not use (28 atoms): 17 s on 4 vCPUs (AMD EPYC).", "VASP, PBE single point, 2 runs (28 atoms, 6 k-points, spin-polarised, light settings): 2.0 to 2.2 min each on 32 vCPUs (AMD EPYC).", "The learned potential PET-OMat, finite-difference Hessian to precondition DFT's relaxation, 4 runs (28 atoms): 13 to 18 s each on 4 vCPUs (AMD EPYC), summing to 63 s.", "VASP, PBE relaxation, 4 runs (28 atoms): from 12 min (6 k-points, 5 steps) to 32 min (24 k-points, 6 steps) on 32 vCPUs (AMD EPYC), summing to 86 min.", "VASP, PBE single point with band energies (28 atoms, 24 k-points, bands at 92 k-points): 33 min on 32 vCPUs (AMD EPYC).", "Together these used 66 vCPU-hours."]}}